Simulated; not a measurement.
{"formula": "KCdCoCl5", "space_group": "C2/c", "property": "orbital make-up of the electronic states", "method": {"name": "r²SCAN+U+rVV10 (U = 2.3 eV on Co), with Löwdin's projections of the states", "program": "our DFT code", "known_error": "In our tests on eleven compounds of Cr to Ni, VASP's U, which acts on other orbitals than our DFT code's, gave the d states 1 to 9 points more of the valence edge, in one made the lowest empty state another band's, and moved the d states' centre up by up to 0.4 eV and the anion's p down by up to 0.6 in the five where those were compared, while another choice of orbitals often changes a share by 10 to 60% of itself."}, "notes": ["Our DFT code projects the states on free atoms' orbitals, made orthogonal by Löwdin's method, and our own script averages over energy, so counts and shares are approximate.", "A shell's centre is the mean energy of the middle 80% of its filled states, over all its element's atoms, and its marks are the means around their 10% and 90% points. Its count includes its share of the bonds, so a formally empty shell has one too.", "In our tests against measurement (in arXiv:1505.05245 and arXiv:2007.11150), r²SCAN put the d states of Zn and Cd 1.6 to 3.2 eV too high.", "Energies are from the valence-band top, and states are counted down to −12 eV, or −17 for K 3p, Cd 4d and Cl 3p. A shell may have gaps between its marks, so its centre is a mean and needn't be a level. Weight in a distant band can pull a mark far out, and the centre too.", "The U lowers the filled states of the shell that it acts on and raises the empty ones, so these figures depend on its size.", "The shares of the highest filled and the lowest empty state are means over any states that are degenerate with them. Those within 0.3 eV can differ, since a flatter band nearby can outweigh that state.", "The rest of the states lies in shells that aren't named, such as most elements' outer s, or in no orbital, as between the atoms. Most metals' empty p shells aren't projected on, so their neighbours' counts and shares take in part of that weight.", "The remaining notes are on the crystal's structure and ground state.", "In our tests on five chlorides and bromides, the gap in r²SCAN with a U was up to 1.5 eV too narrow.", "r²SCAN+U+rVV10 can choose the wrong magnetic order, or give one to a crystal that really has none."], "caution": "The crystal's structure or ground state is in some doubt; see the notes after the results.", "values": {"filled_shells": {"K 3p": {"electrons_per_atom": 6.0, "centre_eV": -11.43, "lower_mark_eV": -11.5, "upper_mark_eV": -11.4}, "Cd 4d": {"electrons_per_atom": 10.0, "centre_eV": -6.73, "lower_mark_eV": -7.0, "upper_mark_eV": -6.2}, "Co 3d": {"electrons_per_atom": 7.2, "centre_eV": -2.75, "lower_mark_eV": -4.6, "upper_mark_eV": -0.3}, "Cl 3p": {"electrons_per_atom": 5.7, "centre_eV": -1.66, "lower_mark_eV": -3.6, "upper_mark_eV": -0.5}}, "shares_within_0.3_eV_of_the_valence_band_top_percent": {"Cl 3p": 56, "Co 3d": 41, "Cd 4d": 1, "the rest": 1}, "shares_within_0.3_eV_of_the_conduction_band_bottom_percent": {"Co 3d": 83, "Cl 3p": 9, "the rest": 8}, "shares_of_the_highest_filled_state_percent": {"Cl 3p": 63, "Co 3d": 33, "Cd 4d": 3, "the rest": 1}, "shares_of_the_lowest_empty_state_percent": {"Co 3d": 73, "Cl 3p": 7, "the rest": 20}}, "structure": {"cell": {"a": 8.594, "b": 11.592, "c": 9.158, "beta": 112.08}, "sites": [["K", "4e", 0, 0.3516, 0.25], ["Cd", "4a", 0, 0, 0], ["Co", "4e", 0, 0.6844, 0.25], ["Cl", "4e", 0, 0.0873, 0.25], ["Cl", "8f", 0.1236, 0.2061, 0.6183], ["Cl", "8f", 0.1805, 0.4286, 0.9456]], "relaxed_in": "r²SCAN+U+rVV10 (U = 2.3 eV on Co)", "starting_structure": "a calculated one from the Alexandria database"}, "ground_state": {"method": "r²SCAN+U+rVV10", "program": "our DFT code", "energy_above_hull_meV_per_atom": 41, "magnetic_order": "antiferromagnetic"}, "notes_on_the_results": {"notes": ["The highest energy at which K 3p holds most of the states is −11.38 eV, and the next band begins 4.05 eV above that.", "The remaining notes are on the crystal's structure and ground state.", "The electrons with a U may settle in several states, and this is the lowest that a search found in this cell."]}, "run_times": {"this_property": ["Our DFT code, r²SCAN+U+rVV10 single point with density of states (32 atoms, 36 k-points, 245-point k-mesh for the density of states, spin-polarised): 2.2 min on 16 vCPUs (AMD EPYC)."]}}